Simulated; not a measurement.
{"material": "W₂B on 4H-SiC(0001)", "family": "contacts to silicon carbide", "design": {"semiconductor": "4H-SiC", "face": "(0001)", "contact": "W2B"}, "name": "W₂B on 4H-SiC(0001)", "semiconductor": "4H-SiC", "semiconductor_face": "(0001)", "contact": "W2B", "contact_structure": "relaxed from COD 1511333", "contact_space_group": "I4/mcm", "spin": "none, so any magnetic order is left out", "terminating_element": null, "segregated_element": null, "method": "Periodic cells of alternating semiconductor and contact, each with two interfaces and its own orientation of the contact, which takes the strain. The learned potential PET-MAD chose each cell's endings and arrangement. Our DFT code then relaxed all but the semiconductor's middle in r²SCAN (PAW, 480 eV). A barrier joins r²SCAN's Fermi level to the bulk's HSE06 band edges through the electrostatic potential in that middle, with spin–orbit coupling in the valence edge. It is the named face's, and the interface energy is the mean of that face's and the opposite one's. The interface energy is against the bulk semiconductor and the strained contact, whose strain energy is the learned potential's, at the chemical potentials given, which are in the middle of any range that is left free, and against the pure element for any added atoms. That with no reservoir has each cell at the potentials that favour it least, of those that the two crystals allow. A relaxation has settled once its forces are under 0.12 eV/Å and the next step promises under 0.03 eV, or once they are under 0.35 eV/Å and two steps have gained under 0.03 eV.", "check_against_measurements": {"summary": "This method failed its comparison with measurements on such contacts. Against 8 published barriers of cleanly laid or reacted contacts on bare 6H-SiC, it was 0.39 eV off (root mean square), and 0.18 eV too high on average. Seven more, on oxygen-covered 3C-SiC, were 0.71 eV too low. Over all 15, the difference between two contacts was 0.51 eV off, which is worse than the 0.41 eV of predicting none, and had the right sign in only 12 of 23 pairs that differ by 0.2 eV or more. Most compounds, and interface energies, are unchecked. The calculated gaps are 0.11 to 0.14 eV under the measured ones in Hara's thesis (Kyoto University). So these values are this method's, and aren't known to be a real contact's.", "properties": {}}, "notes": ["on this polar face the barrier is rough, as the potential's slope in the semiconductor's middle is followed in a straight line to the face", "every interface is clean and at 0 K; the search lets the outer 3 to 4 Å of each crystal mix, which for a reactive metal can take up most or all of the contact, as that may be only 11 Å thick", "the search is short and can miss the lowest arrangement, and the barriers have no image lowering or band bending", "the k-mesh is shifted to leave out the zone's centre, so states at a band's very edge aren't sampled; a negative barrier means that the Fermi level lies in the band, and its size is rough", "VASP supplied the band edges' small steps from the k-mesh to the true extrema, and the spin–orbit shift", "the search could add or remove outer atoms, so the element that meets the contact needn't be the one that usually ends this face"], "electron_barrier_eV": 1.36, "hole_barrier_eV": 1.78, "hse06_band_gap_eV": 3.14, "interface_energy_J_per_m2": 2.83, "interface_energy_with_no_reservoir_J_per_m2": 3.28, "values_are": "means over the cells", "cells_without_a_result": 0, "barrier_standard_error_eV": 0.29, "barrier_standard_error_is": "from these cells' scatter", "chemical_potentials_against_the_elements_eV": {"Si": -0.36, "C": -0.36, "W": -0.2, "B": -0.4}, "cells": [{"contact_face": "(112)", "contact_strains_percent": [1.6, 0.4], "area_angstrom2": 73.7, "formula": "C81B25Si90W47", "electron_barrier_eV": 1.15, "hole_barrier_eV": 1.98, "interface_energy_J_per_m2": 2.84, "rough_electron_barrier_at_the_opposite_face_eV": 1.23, "k_mesh": [4, 4, 1], "largest_force_eV_per_angstrom": 0.099, "relaxation_settled": true, "thickest_mixed_layer_angstrom": 0.0, "contact_atoms": 72, "contact_atoms_over_3.6_angstrom_from_the_semiconductors": 45, "structure_from_the_learned_potential": {"lattice_angstrom": [[9.227, 0.0, 0.0], [-4.614, 7.991, 0.0], [-1.654, 2.806, 36.74]], "species": ["W", "W", "W", "W", "B", "B", "B", "B", "W", "W", "W", "W", "B", "B", "B", "B", "W", "W", "W", "W", "W", "W", "Si", "Si", "Si", "Si", "Si", "Si", "Si", "Si", "Si", "C", "C", "C", "C", "C", "C", "C", "C", "C", "Si", "Si", "Si", "Si", "Si", "Si", "Si", "Si", "Si", "C", "C", "C", "C", "C", "C", "C", "C", "C", "Si", "Si", "Si", "Si", "Si", "Si", "Si", "Si", "Si", "C", "C", "C", "C", "C", "C", "C", "C", "C", "Si", "Si", "Si", "Si", "Si", "Si", "Si", "Si", "Si", "C", "C", "C", "C", "C", "C", "C", "C", "C", "Si", "Si", "Si", "Si", "Si", "Si", "Si", "Si", "Si", "C", "C", "C", "C", "C", "C", "C", "C", "C", "Si", "Si", "Si", "Si", "Si", "Si", "Si", "Si", "Si", "C", "C", "C", "C", "C", "C", "C", "C", "C", "Si", "Si", "Si", "Si", "Si", "Si", "Si", "Si", "Si", "C", "C", "C", "C", "C", "C", "C", "C", "C", "Si", "Si", "Si", "Si", "Si", "Si", "Si", "Si", "Si", "C", "C", "C", "C", "C", "C", "C", "C", "C", "Si", "Si", "Si", "Si", "Si", "Si", "Si", "Si", "Si", "C", "C", "C", "C", "C", "C", "C", "C", "C", "Si", "Si", "Si", "Si", "Si", "Si", "Si", "Si", "Si", "W", "W", "W", "W", "W", "B", "B", "B", "B", "B", "W", "W", "W", "W", "B", "B", "W", "B", "B", "W", "W", "W", "W", "W", "W", "W", "B", "B", "W", "W", "W", "W", "B", "B", "W", "W", "W", "W", "B", "B", "W", "W", "W", "W", "B", "B", "W", "W", "W", "W"], "cartesian_positions_angstrom": [[4.218, 3.282, -16.357], [-0.36, 0.64, -16.346], [1.901, 7.246, -16.293], [-2.631, 4.648, -16.259], [-0.934, 2.983, -16.185], [2.46, 4.949, -16.167], [4.785, 0.946, -16.203], [-3.242, 6.971, -16.2], [2.519, 0.942, -15.527], [0.212, 4.91, -15.28], [4.253, 5.932, -15.066], [6.548, 1.924, -15.068], [4.334, 1.901, -14.562], [-3.869, 7.859, -14.547], [2.038, 5.904, -14.362], [-1.557, 3.842, -14.343], [2.613, 3.62, -14.182], [0.123, 2.214, -14.163], [0.226, 7.615, -14.146], [-2.191, 6.367, -14.043], [5.363, 3.876, -13.724], [3.123, 7.936, -13.726], [-0.232, 5.649, -12.561], [3.432, 5.438, -12.471], [7.362, 2.41, -12.455], [-4.116, 7.975, -12.27], [1.758, 2.27, -12.222], [3.089, 0.187, -12.202], [4.442, 2.315, -12.115], [5.998, 0.328, -12.071], [5.912, 5.502, -12.052], [-0.018, 5.335, -10.597], [3.098, 5.35, -10.51], [7.642, 2.642, -10.478], [1.544, 2.642, -10.393], [0.079, 0.008, -10.384], [-1.515, 7.966, -10.318], [1.523, 7.992, -10.278], [-3.088, 5.341, -10.262], [4.555, 2.652, -10.273], [1.544, 4.452, -9.919], [-1.532, 4.419, -9.847], [3.114, 7.11, -9.821], [-0.015, 1.782, -9.807], [0.003, 7.073, -9.751], [4.578, 4.439, -9.74], [6.13, 1.79, -9.708], [-3.055, 7.112, -9.668], [3.048, 1.755, -9.664], [1.537, 4.45, -7.969], [-1.524, 4.433, -7.929], [3.094, 7.1, -7.908], [-0.01, 1.778, -7.903], [0.001, 7.079, -7.871], [4.597, 4.444, -7.861], [6.149, 1.782, -7.843], [-3.071, 7.106, -7.815], [3.059, 1.766, -7.815], [0.008, 3.556, -7.281], [1.553, 6.207, -7.269], [7.692, 0.884, -7.248], [6.155, 3.561, -7.245], [3.059, 3.559, -7.244], [-1.531, 6.198, -7.232], [4.609, 6.215, -7.225], [4.612, 0.876, -7.222], [1.519, 0.891, -7.21], [1.545, 6.212, -5.366], [4.614, 0.882, -5.34], [3.068, 3.556, -5.351], [4.612, 6.215, -5.339], [7.692, 0.885, -5.354], [6.155, 3.557, -5.353], [-1.535, 6.208, -5.345], [1.529, 0.889, -5.331], [0.005, 3.554, -5.373], [3.075, 7.102, -4.722], [6.154, 1.776, -4.726], [4.612, 4.44, -4.723], [-3.076, 7.1, -4.719], [-0.004, 1.78, -4.722], [-1.533, 4.436, -4.724], [0.005, 7.096, -4.724], [3.072, 1.777, -4.722], [1.536, 4.441, -4.726], [3.076, 7.103, -2.836], [6.152, 1.776, -2.836], [4.614, 4.44, -2.836], [-3.076, 7.103, -2.836], [0.0, 1.776, -2.836], [-1.538, 4.44, -2.836], [0.0, 7.103, -2.836], [3.076, 1.776, -2.836], [1.538, 4.44, -2.836], [0.0, 0.0, -2.205], [7.69, 2.664, -2.205], [6.152, 5.327, -2.205], [-1.538, 7.991, -2.205], [1.538, 2.664, -2.205], [0.0, 5.327, -2.205], [1.538, 7.991, -2.205], [4.614, 2.664, -2.205], [3.076, 5.327, -2.205], [0.0, 0.0, -0.312], [7.69, 2.664, -0.312], [6.152, 5.327, -0.312], [-1.538, 7.991, -0.312], [1.538, 2.664, -0.312], [0.0, 5.327, -0.312], [1.538, 7.991, -0.312], [4.614, 2.664, -0.312], [3.076, 5.327, -0.312], [3.076, 7.103, 0.312], [6.152, 1.776, 0.312], [4.614, 4.44, 0.312], [-3.076, 7.103, 0.312], [0.0, 1.776, 0.312], [-1.538, 4.44, 0.312], [0.0, 7.103, 0.312], [3.076, 1.776, 0.312], [1.538, 4.44, 0.312], [3.076, 7.103, 2.199], [6.152, 1.776, 2.199], [4.614, 4.44, 2.199], [-3.076, 7.103, 2.199], [0.0, 1.776, 2.199], [-1.538, 4.44, 2.199], [0.0, 7.103, 2.199], [3.076, 1.776, 2.199], [1.538, 4.44, 2.199], [1.538, 6.215, 2.83], [4.614, 0.888, 2.83], [3.076, 3.552, 2.83], [4.614, 6.215, 2.83], [7.69, 0.888, 2.83], [6.152, 3.552, 2.83], [-1.538, 6.215, 2.83], [1.538, 0.888, 2.83], [0.0, 3.552, 2.83], [1.544, 6.214, 4.731], [4.615, 0.896, 4.73], [3.072, 3.554, 4.728], [4.616, 6.21, 4.73], [7.688, 0.887, 4.741], [6.148, 3.557, 4.732], [-1.537, 6.216, 4.725], [1.54, 0.892, 4.733], [0.002, 3.55, 4.736], [3.086, 7.096, 5.352], [6.149, 1.788, 5.35], [4.603, 4.434, 5.351], [-3.078, 7.105, 5.337], [0.0, 1.772, 5.355], [-1.536, 4.44, 5.341], [0.003, 7.105, 5.326], [3.078, 1.786, 5.35], [1.54, 4.441, 5.355], [0.008, 7.113, 7.208], [-3.076, 7.105, 7.228], [-1.537, 4.44, 7.238], [3.078, 1.793, 7.253], [6.149, 1.799, 7.256], [3.097, 7.088, 7.258], [1.538, 4.44, 7.262], [4.591, 4.427, 7.26], [-0.0, 1.765, 7.268], [6.168, 0.007, 7.806], [3.08, 0.01, 7.819], [6.128, 5.322, 7.825], [0.001, 5.347, 7.842], [-1.527, 2.668, 7.87], [-4.598, 7.982, 7.894], [1.53, 2.661, 7.886], [3.071, 5.315, 7.916], [4.604, 2.668, 7.924], [6.198, 0.026, 9.665], [6.102, 5.317, 9.681], [3.091, 0.026, 9.693], [0.006, 5.356, 9.714], [1.515, 2.645, 9.793], [-1.507, 2.664, 9.811], [-4.59, 7.985, 9.844], [3.07, 5.3, 9.875], [4.591, 2.679, 9.912], [-1.594, 4.495, 10.239], [0.042, 7.228, 10.305], [6.191, 1.747, 10.332], [-2.971, 7.048, 10.331], [3.056, 7.129, 10.351], [1.495, 4.405, 10.41], [3.018, 1.733, 10.444], [0.02, 1.769, 10.512], [4.666, 4.481, 10.61], [-0.191, 5.537, 12.03], [2.683, 5.766, 12.388], [4.949, 7.312, 12.378], [7.385, 3.179, 12.401], [4.932, 1.934, 12.429], [2.632, 1.883, 12.481], [-0.242, 1.584, 12.564], [0.87, 7.61, 12.582], [-2.499, 5.726, 12.598], [3.186, 3.529, 12.726], [-1.408, 7.657, 13.097], [1.012, 3.437, 13.133], [5.016, 4.585, 13.439], [7.249, 0.566, 13.658], [-3.096, 6.534, 14.312], [5.006, 0.548, 14.357], [0.944, 0.902, 14.392], [2.727, 4.536, 14.388], [-0.806, 2.545, 14.384], [0.974, 6.227, 14.443], [-1.392, 4.876, 14.443], [3.315, 2.246, 14.583], [6.112, 2.599, 15.056], [3.826, 6.572, 15.044], [0.917, 3.609, 15.746], [-1.38, 7.623, 15.725], [-1.406, 3.648, 16.484], [-3.7, 7.66, 16.479], [3.8, 4.005, 16.445], [1.471, 7.981, 16.415], [8.421, 1.306, 16.397], [6.108, 5.336, 16.397], [2.053, 5.666, 16.511], [4.366, 1.67, 16.59], [2.071, 1.629, 17.165], [-0.236, 5.628, 17.122], [6.089, 2.695, 17.756], [3.776, 6.694, 17.745], [3.797, 2.641, 18.393], [1.483, 6.636, 18.35], [-0.262, 2.996, 18.456], [-2.575, 7.0, 18.488], [4.366, 0.329, 18.5], [2.061, 4.33, 18.465], [-1.971, 4.668, 18.364], [0.33, 0.664, 18.406], [7.234, 0.7, 19.104], [4.923, 4.701, 19.108], [2.026, 1.706, 19.886], [-0.296, 5.748, 19.843]]}, "structure_relaxed_in_r2scan": {"lattice_angstrom": [[9.227, 0.0, 0.0], [-4.614, 7.991, 0.0], [-1.507, 2.712, 36.899]], "species": ["W", "W", "W", "W", "B", "B", "B", "B", "W", "W", "W", "W", "B", "B", "B", "B", "W", "W", "W", "W", "W", "W", "Si", "Si", "Si", "Si", "Si", "Si", "Si", "Si", "Si", "C", "C", "C", "C", "C", "C", "C", "C", "C", "Si", "Si", "Si", "Si", "Si", "Si", "Si", "Si", "Si", "C", "C", "C", "C", "C", "C", "C", "C", "C", "Si", "Si", "Si", "Si", "Si", "Si", "Si", "Si", "Si", "C", "C", "C", "C", "C", "C", "C", "C", "C", "Si", "Si", "Si", "Si", "Si", "Si", "Si", "Si", "Si", "C", "C", "C", "C", "C", "C", "C", "C", "C", "Si", "Si", "Si", "Si", "Si", "Si", "Si", "Si", "Si", "C", "C", "C", "C", "C", "C", "C", "C", "C", "Si", "Si", "Si", "Si", "Si", "Si", "Si", "Si", "Si", "C", "C", "C", "C", "C", "C", "C", "C", "C", "Si", "Si", "Si", "Si", "Si", "Si", "Si", "Si", "Si", "C", "C", "C", "C", "C", "C", "C", "C", "C", "Si", "Si", "Si", "Si", "Si", "Si", "Si", "Si", "Si", "C", "C", "C", "C", "C", "C", "C", "C", "C", "Si", "Si", "Si", "Si", "Si", "Si", "Si", "Si", "Si", "C", "C", "C", "C", "C", "C", "C", "C", "C", "Si", "Si", "Si", "Si", "Si", "Si", "Si", "Si", "Si", "W", "W", "W", "W", "W", "B", "B", "B", "B", "B", "W", "W", "W", "W", "B", "B", "W", "B", "B", "W", "W", "W", "W", "W", "W", "W", "B", "B", "W", "W", "W", "W", "B", "B", "W", "W", "W", "W", "B", "B", "W", "W", "W", "W", "B", "B", "W", "W", "W", "W"], "cartesian_positions_angstrom": [[4.168, 3.288, -16.356], [-0.376, 0.671, -16.326], [1.878, 7.258, -16.329], [-2.659, 4.66, -16.266], [-0.961, 3.006, -16.159], [2.42, 4.97, -16.152], [4.75, 0.96, -16.212], [-3.268, 6.992, -16.221], [2.499, 0.943, -15.518], [0.192, 4.918, -15.295], [4.241, 5.941, -15.081], [6.506, 1.921, -15.067], [4.298, 1.897, -14.561], [-3.885, 7.882, -14.556], [2.039, 5.921, -14.395], [-1.588, 3.796, -14.464], [2.557, 3.658, -14.181], [0.074, 2.247, -14.132], [0.239, 7.596, -14.161], [-2.246, 6.405, -14.038], [5.331, 3.894, -13.734], [3.076, 7.911, -13.744], [-0.286, 5.716, -12.517], [3.346, 5.423, -12.494], [7.357, 2.434, -12.419], [-4.159, 8.069, -12.304], [1.762, 2.29, -12.221], [3.084, 0.196, -12.224], [4.454, 2.351, -12.125], [5.992, 0.334, -12.075], [6.098, 5.352, -12.06], [-0.016, 5.339, -10.57], [3.112, 5.35, -10.511], [7.646, 2.639, -10.451], [1.553, 2.643, -10.386], [0.084, 0.014, -10.401], [-1.51, 7.974, -10.332], [1.52, 7.994, -10.278], [-3.075, 5.342, -10.26], [4.559, 2.651, -10.275], [1.556, 4.456, -9.918], [-1.518, 4.413, -9.818], [3.117, 7.11, -9.834], [-0.007, 1.785, -9.801], [0.005, 7.077, -9.749], [4.582, 4.442, -9.749], [6.132, 1.787, -9.702], [-3.047, 7.12, -9.69], [3.056, 1.759, -9.667], [1.539, 4.45, -7.961], [-1.522, 4.433, -7.906], [3.096, 7.104, -7.912], [-0.006, 1.778, -7.894], [0.0, 7.081, -7.865], [4.603, 4.445, -7.863], [6.149, 1.782, -7.836], [-3.067, 7.108, -7.828], [3.062, 1.765, -7.814], [0.012, 3.556, -7.274], [1.554, 6.209, -7.273], [7.694, 0.885, -7.25], [6.155, 3.56, -7.244], [3.064, 3.56, -7.251], [-1.53, 6.201, -7.233], [4.612, 6.218, -7.236], [4.613, 0.876, -7.225], [1.522, 0.89, -7.215], [1.546, 6.212, -5.365], [4.614, 0.882, -5.338], [3.071, 3.555, -5.353], [4.613, 6.216, -5.344], [7.693, 0.884, -5.352], [6.155, 3.557, -5.348], [-1.535, 6.209, -5.343], [1.53, 0.888, -5.332], [0.007, 3.554, -5.365], [3.077, 7.102, -4.725], [6.154, 1.775, -4.727], [4.612, 4.442, -4.726], [-3.076, 7.101, -4.721], [-0.002, 1.779, -4.724], [-1.533, 4.437, -4.725], [0.006, 7.096, -4.726], [3.073, 1.777, -4.724], [1.539, 4.441, -4.727], [3.076, 7.103, -2.836], [6.152, 1.776, -2.836], [4.614, 4.44, -2.836], [-3.076, 7.103, -2.836], [0.0, 1.776, -2.836], [-1.538, 4.44, -2.836], [0.0, 7.103, -2.836], [3.076, 1.776, -2.836], [1.538, 4.44, -2.836], [0.0, 0.0, -2.205], [7.69, 2.664, -2.205], [6.152, 5.327, -2.205], [-1.538, 7.991, -2.205], [1.538, 2.664, -2.205], [0.0, 5.327, -2.205], [1.538, 7.991, -2.205], [4.614, 2.664, -2.205], [3.076, 5.327, -2.205], [0.0, 0.0, -0.312], [7.69, 2.664, -0.312], [6.152, 5.327, -0.312], [-1.538, 7.991, -0.312], [1.538, 2.664, -0.312], [0.0, 5.327, -0.312], [1.538, 7.991, -0.312], [4.614, 2.664, -0.312], [3.076, 5.327, -0.312], [3.076, 7.103, 0.312], [6.152, 1.776, 0.312], [4.614, 4.44, 0.312], [-3.076, 7.103, 0.312], [0.0, 1.776, 0.312], [-1.538, 4.44, 0.312], [0.0, 7.103, 0.312], [3.076, 1.776, 0.312], [1.538, 4.44, 0.312], [3.076, 7.103, 2.199], [6.152, 1.776, 2.199], [4.614, 4.44, 2.199], [-3.076, 7.103, 2.199], [0.0, 1.776, 2.199], [-1.538, 4.44, 2.199], [0.0, 7.103, 2.199], [3.076, 1.776, 2.199], [1.538, 4.44, 2.199], [1.538, 6.215, 2.83], [4.614, 0.888, 2.83], [3.076, 3.552, 2.83], [4.614, 6.215, 2.83], [7.69, 0.888, 2.83], [6.152, 3.552, 2.83], [-1.538, 6.215, 2.83], [1.538, 0.888, 2.83], [0.0, 3.552, 2.83], [1.527, 6.218, 4.722], [4.605, 0.897, 4.728], [3.064, 3.559, 4.726], [4.607, 6.223, 4.72], [7.678, 0.896, 4.726], [6.143, 3.562, 4.727], [-1.543, 6.22, 4.724], [1.529, 0.896, 4.723], [-0.008, 3.56, 4.723], [3.064, 7.106, 5.339], [6.14, 1.79, 5.355], [4.599, 4.45, 5.344], [-3.081, 7.111, 5.344], [-0.011, 1.788, 5.344], [-1.545, 4.446, 5.353], [-0.009, 7.112, 5.348], [3.064, 1.786, 5.353], [1.526, 4.446, 5.355], [-0.011, 7.119, 7.237], [-3.083, 7.117, 7.227], [-1.552, 4.45, 7.252], [3.056, 1.793, 7.242], [6.129, 1.802, 7.249], [3.055, 7.107, 7.22], [1.513, 4.448, 7.259], [4.587, 4.459, 7.232], [-0.02, 1.793, 7.227], [6.145, 0.022, 7.858], [3.067, 0.021, 7.873], [6.121, 5.342, 7.855], [-0.02, 5.354, 7.877], [-1.55, 2.669, 7.881], [-4.636, 8.005, 7.825], [1.512, 2.661, 7.89], [3.05, 5.339, 7.868], [4.579, 2.695, 7.885], [6.169, 0.042, 9.736], [6.109, 5.35, 9.737], [3.084, 0.032, 9.767], [-0.028, 5.358, 9.769], [1.505, 2.639, 9.797], [-1.542, 2.658, 9.81], [-4.634, 8.01, 9.679], [3.039, 5.33, 9.792], [4.556, 2.728, 9.787], [-1.609, 4.465, 10.329], [0.03, 7.202, 10.405], [6.106, 1.812, 10.415], [-3.085, 7.138, 10.373], [3.087, 7.146, 10.382], [1.505, 4.399, 10.384], [3.051, 1.782, 10.477], [0.002, 1.715, 10.496], [4.593, 4.5, 10.472], [-0.05, 5.393, 12.097], [2.838, 5.658, 12.445], [5.11, 7.059, 12.628], [7.518, 3.1, 12.583], [5.215, 1.698, 12.752], [2.874, 1.782, 12.516], [-0.085, 1.42, 12.581], [1.013, 7.42, 12.656], [-2.316, 5.598, 12.779], [3.383, 3.448, 12.843], [-1.229, 7.552, 13.267], [1.162, 3.323, 13.263], [5.173, 4.477, 13.719], [7.39, 0.437, 13.788], [-2.899, 6.428, 14.514], [5.136, 0.407, 14.608], [1.068, 0.796, 14.519], [2.899, 4.409, 14.472], [-0.656, 2.439, 14.516], [1.163, 6.097, 14.579], [-1.215, 4.765, 14.597], [3.421, 2.128, 14.711], [6.286, 2.474, 15.262], [3.975, 6.45, 15.239], [1.076, 3.508, 15.867], [-1.252, 7.495, 15.911], [-1.26, 3.541, 16.633], [-3.558, 7.548, 16.64], [3.927, 3.884, 16.586], [1.627, 7.866, 16.556], [8.594, 1.21, 16.556], [6.259, 5.237, 16.563], [2.191, 5.563, 16.682], [4.514, 1.561, 16.714], [2.22, 1.523, 17.289], [-0.094, 5.507, 17.262], [6.219, 2.6, 17.92], [3.913, 6.581, 17.91], [3.935, 2.535, 18.53], [1.628, 6.525, 18.48], [-0.123, 2.883, 18.603], [-2.429, 6.892, 18.659], [4.519, 0.22, 18.637], [2.2, 4.214, 18.608], [-1.822, 4.557, 18.509], [0.48, 0.546, 18.541], [7.388, 0.624, 19.248], [5.07, 4.618, 19.27], [2.159, 1.626, 20.009], [-0.16, 5.664, 19.98]]}}, {"contact_face": "(110)", "contact_strains_percent": [3.5, -1.3], "area_angstrom2": 57.4, "formula": "C63B26Si70W47", "electron_barrier_eV": 0.98, "hole_barrier_eV": 2.16, "interface_energy_J_per_m2": 2.79, "rough_electron_barrier_at_the_opposite_face_eV": 1.21, "k_mesh": [4, 4, 1], "largest_force_eV_per_angstrom": 0.115, "relaxation_settled": true, "thickest_mixed_layer_angstrom": 0.0, "contact_atoms": 73, "contact_atoms_over_3.6_angstrom_from_the_semiconductors": 51, "structure_from_the_learned_potential": {"lattice_angstrom": [[-1.538, 7.991, 0.0], [-6.152, -5.327, 0.0], [0.311, -1.144, 40.482]], "species": ["W", "W", "W", "B", "B", "B", "B", "B", "B", "W", "W", "W", "W", "W", "W", "W", "W", "W", "Si", "Si", "Si", "Si", "Si", "Si", "Si", "C", "C", "C", "C", "C", "C", "C", "Si", "Si", "Si", "Si", "Si", "Si", "Si", "C", "C", "C", "C", "C", "C", "C", "Si", "Si", "Si", "Si", "Si", "Si", "Si", "C", "C", "C", "C", "C", "C", "C", "Si", "Si", "Si", "Si", "Si", "Si", "Si", "C", "C", "C", "C", "C", "C", "C", "Si", "Si", "Si", "Si", "Si", "Si", "Si", "C", "C", "C", "C", "C", "C", "C", "Si", "Si", "Si", "Si", "Si", "Si", "Si", "C", "C", "C", "C", "C", "C", "C", "Si", "Si", "Si", "Si", "Si", "Si", "Si", "C", "C", "C", "C", "C", "C", "C", "Si", "Si", "Si", "Si", "Si", "Si", "Si", "C", "C", "C", "C", "C", "C", "C", "Si", "Si", "Si", "Si", "Si", "Si", "Si", "C", "C", "C", "C", "C", "C", "C", "Si", "Si", "Si", "Si", "Si", "Si", "Si", "W", "W", "B", "B", "B", "B", "B", "B", "B", "B", "W", "W", "W", "W", "W", "W", "W", "W", "W", "W", "W", "W", "B", "B", "B", "B", "B", "B", "W", "W", "W", "W", "W", "W", "W", "W", "W", "W", "W", "W", "B", "B", "B", "B", "B", "B", "W", "W", "W", "W", "W", "W", "W", "W", "W"], "cartesian_positions_angstrom": [[-4.648, -1.819, -16.587], [-1.492, 7.142, -16.572], [-3.059, 2.667, -16.569], [-2.191, 4.885, -15.965], [-3.725, 0.284, -15.96], [-2.353, -1.229, -15.951], [-5.344, 2.284, -15.96], [-0.887, 3.29, -15.939], [-5.261, -4.061, -15.93], [-6.076, 0.048, -15.283], [-1.526, 0.908, -15.24], [-4.536, 4.494, -15.258], [-2.459, 6.449, -14.047], [-3.945, 1.605, -14.058], [-3.638, -1.113, -14.015], [-5.855, -2.715, -14.037], [-2.171, 3.762, -13.98], [-6.391, 2.745, -13.974], [-6.28, -0.063, -12.682], [-2.73, 0.185, -12.192], [-4.312, -2.937, -12.202], [-3.454, 5.227, -12.197], [-0.321, 0.217, -12.19], [-4.489, 3.055, -12.197], [-1.56, 2.279, -12.18], [-6.163, -0.008, -10.633], [-3.064, 0.006, -10.353], [-0.015, 0.008, -10.352], [-1.541, 2.645, -10.343], [-4.606, -2.708, -10.352], [-4.578, 2.685, -10.348], [-3.113, 5.345, -10.346], [-6.145, 1.765, -9.864], [-4.627, -0.894, -9.862], [-1.541, 4.447, -9.848], [-6.151, -3.556, -9.713], [-1.542, -0.885, -9.712], [-3.074, 1.774, -9.709], [-4.613, 4.438, -9.663], [-6.15, 1.757, -7.936], [-4.629, -0.884, -7.936], [-1.527, 4.446, -7.928], [-6.15, -3.557, -7.848], [-1.542, -0.888, -7.848], [-3.074, 1.776, -7.845], [-4.614, 4.438, -7.819], [-4.622, 0.881, -7.258], [-1.531, 6.21, -7.257], [-6.151, -1.77, -7.257], [-6.154, 3.53, -7.236], [-3.06, 3.557, -7.233], [-3.091, -1.766, -7.236], [-1.537, 0.886, -7.216], [-1.538, 0.888, -5.337], [-3.067, 3.555, -5.346], [-6.151, -1.773, -5.359], [-1.535, 6.213, -5.359], [-3.084, -1.77, -5.348], [-4.618, 0.886, -5.36], [-6.153, 3.541, -5.348], [-6.15, -3.552, -4.723], [-1.534, 4.441, -4.722], [-4.618, -0.886, -4.722], [-6.152, 1.77, -4.722], [-1.538, -0.89, -4.724], [-3.078, 1.775, -4.723], [-4.614, 4.439, -4.726], [-6.152, -3.552, -2.836], [-1.538, 4.44, -2.836], [-4.614, -0.888, -2.836], [-6.152, 1.776, -2.836], [-1.538, -0.888, -2.836], [-3.076, 1.776, -2.836], [-4.614, 4.44, -2.836], [-4.614, -2.664, -2.205], [-6.152, 0.0, -2.205], [-3.076, 0.0, -2.205], [-4.614, 2.664, -2.205], [0.0, 0.0, -2.205], [-1.538, 2.664, -2.205], [-3.076, 5.327, -2.205], [-4.614, -2.664, -0.312], [-6.152, 0.0, -0.312], [-3.076, 0.0, -0.312], [-4.614, 2.664, -0.312], [0.0, 0.0, -0.312], [-1.538, 2.664, -0.312], [-3.076, 5.327, -0.312], [-6.152, -3.552, 0.312], [-1.538, 4.44, 0.312], [-4.614, -0.888, 0.312], [-6.152, 1.776, 0.312], [-1.538, -0.888, 0.312], [-3.076, 1.776, 0.312], [-4.614, 4.44, 0.312], [-6.152, -3.552, 2.199], [-1.538, 4.44, 2.199], [-4.614, -0.888, 2.199], [-6.152, 1.776, 2.199], [-1.538, -0.888, 2.199], [-3.076, 1.776, 2.199], [-4.614, 4.44, 2.199], [-1.538, 0.888, 2.83], [-3.076, 3.552, 2.83], [-6.152, -1.776, 2.83], [-1.538, 6.215, 2.83], [-3.076, -1.776, 2.83], [-4.614, 0.888, 2.83], [-6.152, 3.552, 2.83], [-1.542, 0.891, 4.724], [-3.07, 3.558, 4.725], [-6.148, -1.778, 4.726], [-1.532, 6.22, 4.735], [-3.074, -1.773, 4.736], [-4.619, 0.893, 4.731], [-6.149, 3.545, 4.734], [-6.153, -3.559, 5.34], [-1.527, 4.443, 5.346], [-4.619, -0.881, 5.347], [-6.15, 1.774, 5.374], [-1.532, -0.881, 5.348], [-3.082, 1.784, 5.338], [-4.61, 4.435, 5.344], [-6.155, -3.562, 7.226], [-3.086, 1.785, 7.227], [-1.528, -0.875, 7.241], [-4.605, 4.431, 7.236], [-1.523, 4.442, 7.242], [-4.624, -0.879, 7.245], [-6.15, 1.771, 7.304], [-4.62, -2.67, 7.816], [-3.074, 0.014, 7.836], [-3.062, 5.335, 7.839], [-1.54, 2.658, 7.84], [-4.605, 2.664, 7.902], [-6.158, -0.008, 7.926], [-7.688, 2.675, 7.916], [-4.632, -2.662, 9.681], [-1.56, 2.65, 9.703], [-3.066, 5.353, 9.716], [-3.072, 0.023, 9.716], [-4.616, 2.654, 9.83], [-0.014, 0.041, 9.855], [-6.183, 0.006, 9.93], [-4.626, 4.521, 10.272], [-4.548, -0.907, 10.286], [-1.577, -0.89, 10.375], [-1.64, 4.362, 10.422], [-3.023, 1.758, 10.426], [-6.183, -3.464, 10.444], [-6.172, 1.832, 10.533], [-4.376, 3.104, 12.223], [-5.942, -1.068, 12.297], [-1.947, -0.969, 12.347], [-6.333, -3.519, 12.633], [-2.178, 4.038, 12.659], [-3.743, -0.571, 12.8], [-0.737, 0.134, 12.858], [-6.681, 3.061, 12.845], [-4.85, 0.874, 12.844], [-3.448, 5.256, 12.86], [-2.578, 1.365, 13.271], [-1.324, 6.156, 13.388], [-4.22, -2.853, 13.439], [-0.746, 3.308, 14.609], [-5.302, 2.375, 14.682], [-2.223, -1.132, 14.673], [-3.235, 4.158, 14.814], [-4.793, -0.233, 14.833], [-6.256, -4.6, 14.897], [-4.279, -2.913, 16.032], [-2.746, 1.499, 15.981], [-1.235, 5.966, 15.996], [-1.842, 3.634, 16.693], [-6.435, 2.736, 16.72], [-3.382, -0.801, 16.703], [-0.539, 2.157, 16.706], [-5.141, 1.218, 16.714], [-3.593, 5.652, 16.694], [-5.775, -1.085, 17.322], [-4.219, 3.338, 17.331], [-1.155, -0.198, 17.336], [-2.232, 5.078, 18.61], [-5.309, -3.799, 18.618], [-3.765, 0.639, 18.608], [-1.697, 2.435, 18.699], [-6.309, 1.548, 18.709], [-3.229, -2.003, 18.707], [-4.301, 3.285, 19.99], [-1.223, -0.264, 19.993], [-5.839, -1.15, 19.983], [-0.329, 1.866, 20.623], [-4.938, 0.979, 20.62], [-3.401, 5.419, 20.621], [-6.675, 2.98, 20.628], [-3.591, -0.573, 20.617], [-2.063, 3.872, 20.62], [-4.245, -2.88, 21.248], [-2.702, 1.564, 21.254], [-1.162, 6.007, 21.256], [-0.703, 3.314, 22.537], [-5.301, 2.412, 22.547], [-2.232, -1.145, 22.55], [-0.169, 0.66, 22.64], [-4.767, -0.243, 22.62], [-3.24, 4.215, 22.639]]}, "structure_relaxed_in_r2scan": {"lattice_angstrom": [[-1.538, 7.991, 0.0], [-6.152, -5.327, 0.0], [0.262, -1.123, 40.416]], "species": ["W", "W", "W", "B", "B", "B", "B", "B", "B", "W", "W", "W", "W", "W", "W", "W", "W", "W", "Si", "Si", "Si", "Si", "Si", "Si", "Si", "C", "C", "C", "C", "C", "C", "C", "Si", "Si", "Si", "Si", "Si", "Si", "Si", "C", "C", "C", "C", "C", "C", "C", "Si", "Si", "Si", "Si", "Si", "Si", "Si", "C", "C", "C", "C", "C", "C", "C", "Si", "Si", "Si", "Si", "Si", "Si", "Si", "C", "C", "C", "C", "C", "C", "C", "Si", "Si", "Si", "Si", "Si", "Si", "Si", "C", "C", "C", "C", "C", "C", "C", "Si", "Si", "Si", "Si", "Si", "Si", "Si", "C", "C", "C", "C", "C", "C", "C", "Si", "Si", "Si", "Si", "Si", "Si", "Si", "C", "C", "C", "C", "C", "C", "C", "Si", "Si", "Si", "Si", "Si", "Si", "Si", "C", "C", "C", "C", "C", "C", "C", "Si", "Si", "Si", "Si", "Si", "Si", "Si", "C", "C", "C", "C", "C", "C", "C", "Si", "Si", "Si", "Si", "Si", "Si", "Si", "W", "W", "B", "B", "B", "B", "B", "B", "B", "B", "W", "W", "W", "W", "W", "W", "W", "W", "W", "W", "W", "W", "B", "B", "B", "B", "B", "B", "W", "W", "W", "W", "W", "W", "W", "W", "W", "W", "W", "W", "B", "B", "B", "B", "B", "B", "W", "W", "W", "W", "W", "W", "W", "W", "W"], "cartesian_positions_angstrom": [[-4.646, -1.842, -16.565], [-1.489, 7.078, -16.553], [-3.052, 2.627, -16.57], [-2.123, 4.812, -15.946], [-3.674, 0.242, -15.938], [-2.349, -1.209, -15.918], [-5.377, 2.334, -15.935], [-0.887, 3.321, -15.903], [-5.198, -4.137, -15.921], [-6.023, 0.065, -15.278], [-1.498, 0.939, -15.271], [-4.508, 4.474, -15.279], [-2.434, 6.448, -14.044], [-3.93, 1.611, -14.06], [-3.632, -1.134, -13.995], [-5.812, -2.716, -14.068], [-2.16, 3.792, -13.945], [-6.377, 2.721, -13.933], [-6.344, -0.019, -12.66], [-2.732, 0.183, -12.197], [-4.329, -2.976, -12.203], [-3.486, 5.268, -12.213], [-0.324, 0.198, -12.179], [-4.466, 3.063, -12.19], [-1.54, 2.264, -12.195], [-6.169, 0.001, -10.618], [-3.062, 0.017, -10.35], [-0.024, 0.009, -10.337], [-1.541, 2.643, -10.349], [-4.611, -2.705, -10.353], [-4.577, 2.693, -10.343], [-3.125, 5.351, -10.353], [-6.147, 1.769, -9.862], [-4.632, -0.888, -9.871], [-1.547, 4.452, -9.858], [-6.154, -3.554, -9.714], [-1.549, -0.884, -9.71], [-3.074, 1.78, -9.711], [-4.617, 4.444, -9.666], [-6.153, 1.762, -7.928], [-4.631, -0.879, -7.934], [-1.532, 4.448, -7.928], [-6.152, -3.552, -7.844], [-1.546, -0.887, -7.842], [-3.077, 1.78, -7.842], [-4.618, 4.442, -7.817], [-4.625, 0.885, -7.26], [-1.535, 6.211, -7.259], [-6.154, -1.764, -7.261], [-6.156, 3.535, -7.239], [-3.064, 3.561, -7.237], [-3.096, -1.764, -7.239], [-1.541, 0.89, -7.219], [-1.54, 0.889, -5.335], [-3.069, 3.557, -5.345], [-6.153, -1.771, -5.358], [-1.537, 6.213, -5.357], [-3.088, -1.768, -5.346], [-4.619, 0.888, -5.358], [-6.155, 3.542, -5.346], [-6.152, -3.55, -4.725], [-1.535, 4.442, -4.724], [-4.62, -0.883, -4.723], [-6.154, 1.771, -4.724], [-1.54, -0.889, -4.726], [-3.079, 1.777, -4.725], [-4.616, 4.44, -4.728], [-6.152, -3.552, -2.836], [-1.538, 4.44, -2.836], [-4.614, -0.888, -2.836], [-6.152, 1.776, -2.836], [-1.538, -0.888, -2.836], [-3.076, 1.776, -2.836], [-4.614, 4.44, -2.836], [-4.614, -2.664, -2.205], [-6.152, 0.0, -2.205], [-3.076, 0.0, -2.205], [-4.614, 2.664, -2.205], [0.0, 0.0, -2.205], [-1.538, 2.664, -2.205], [-3.076, 5.327, -2.205], [-4.614, -2.664, -0.312], [-6.152, 0.0, -0.312], [-3.076, 0.0, -0.312], [-4.614, 2.664, -0.312], [0.0, 0.0, -0.312], [-1.538, 2.664, -0.312], [-3.076, 5.327, -0.312], [-6.152, -3.552, 0.312], [-1.538, 4.44, 0.312], [-4.614, -0.888, 0.312], [-6.152, 1.776, 0.312], [-1.538, -0.888, 0.312], [-3.076, 1.776, 0.312], [-4.614, 4.44, 0.312], [-6.152, -3.552, 2.199], [-1.538, 4.44, 2.199], [-4.614, -0.888, 2.199], [-6.152, 1.776, 2.199], [-1.538, -0.888, 2.199], [-3.076, 1.776, 2.199], [-4.614, 4.44, 2.199], [-1.538, 0.888, 2.83], [-3.076, 3.552, 2.83], [-6.152, -1.776, 2.83], [-1.538, 6.215, 2.83], [-3.076, -1.776, 2.83], [-4.614, 0.888, 2.83], [-6.152, 3.552, 2.83], [-1.543, 0.888, 4.723], [-3.071, 3.553, 4.722], [-6.15, -1.782, 4.724], [-1.534, 6.216, 4.733], [-3.074, -1.776, 4.734], [-4.618, 0.888, 4.728], [-6.15, 3.543, 4.732], [-6.153, -3.562, 5.344], [-1.53, 4.439, 5.348], [-4.619, -0.886, 5.347], [-6.15, 1.771, 5.374], [-1.532, -0.883, 5.352], [-3.082, 1.779, 5.342], [-4.608, 4.432, 5.345], [-6.154, -3.564, 7.227], [-3.086, 1.779, 7.227], [-1.528, -0.878, 7.242], [-4.602, 4.426, 7.234], [-1.528, 4.435, 7.238], [-4.622, -0.885, 7.239], [-6.149, 1.769, 7.301], [-4.615, -2.674, 7.817], [-3.075, 0.008, 7.844], [-3.062, 5.332, 7.846], [-1.542, 2.652, 7.847], [-4.604, 2.658, 7.91], [-6.161, -0.017, 7.918], [-7.686, 2.674, 7.926], [-4.617, -2.666, 9.683], [-1.557, 2.646, 9.702], [-3.064, 5.345, 9.723], [-3.076, 0.014, 9.723], [-4.6, 2.647, 9.845], [-0.005, 0.046, 9.859], [-6.186, -0.002, 9.896], [-4.624, 4.514, 10.297], [-4.554, -0.913, 10.306], [-1.569, -0.891, 10.384], [-1.643, 4.348, 10.447], [-3.002, 1.744, 10.458], [-6.172, -3.439, 10.464], [-6.167, 1.805, 10.55], [-4.36, 3.12, 12.259], [-5.943, -1.112, 12.298], [-1.909, -0.924, 12.351], [-6.314, -3.501, 12.628], [-2.159, 4.086, 12.603], [-3.749, -0.577, 12.805], [-0.694, 0.192, 12.798], [-6.674, 3.107, 12.824], [-4.908, 0.873, 12.823], [-3.44, 5.288, 12.851], [-2.592, 1.314, 13.238], [-1.296, 6.214, 13.338], [-4.226, -2.856, 13.451], [-0.751, 3.323, 14.619], [-5.277, 2.389, 14.696], [-2.223, -1.146, 14.66], [-3.221, 4.175, 14.81], [-4.806, -0.231, 14.829], [-6.256, -4.591, 14.895], [-4.283, -2.923, 16.05], [-2.751, 1.502, 15.99], [-1.219, 5.972, 15.991], [-1.842, 3.636, 16.678], [-6.432, 2.741, 16.694], [-3.386, -0.812, 16.662], [-0.541, 2.176, 16.69], [-5.145, 1.242, 16.703], [-3.594, 5.667, 16.675], [-5.768, -1.072, 17.308], [-4.212, 3.369, 17.309], [-1.17, -0.19, 17.309], [-2.233, 5.088, 18.56], [-5.316, -3.806, 18.57], [-3.775, 0.634, 18.554], [-1.689, 2.449, 18.695], [-6.31, 1.558, 18.709], [-3.231, -1.986, 18.7], [-4.327, 3.269, 19.975], [-1.248, -0.282, 19.978], [-5.882, -1.178, 19.974], [-0.322, 1.835, 20.591], [-4.926, 0.95, 20.584], [-3.39, 5.398, 20.588], [-6.715, 3.016, 20.607], [-3.626, -0.542, 20.589], [-2.103, 3.902, 20.593], [-4.227, -2.846, 21.185], [-2.696, 1.572, 21.184], [-1.144, 6.022, 21.206], [-0.736, 3.303, 22.476], [-5.315, 2.406, 22.481], [-2.253, -1.139, 22.49], [-0.172, 0.673, 22.651], [-4.784, -0.238, 22.607], [-3.261, 4.219, 22.629]]}}, {"contact_face": "(110)", "contact_strains_percent": [1.6, -3.1], "area_angstrom2": 73.7, "formula": "C72B33Si80W60", "electron_barrier_eV": 1.94, "hole_barrier_eV": 1.2, "interface_energy_J_per_m2": 2.87, "rough_electron_barrier_at_the_opposite_face_eV": 1.6, "k_mesh": [4, 4, 1], "largest_force_eV_per_angstrom": 0.124, "relaxation_settled": true, "thickest_mixed_layer_angstrom": 0.0, "contact_atoms": 93, "contact_atoms_over_3.6_angstrom_from_the_semiconductors": 68, "structure_from_the_learned_potential": {"lattice_angstrom": [[9.227, 0.0, 0.0], [-4.614, 7.991, 0.0], [-3.632, -1.492, 37.661]], "species": ["W", "W", "W", "W", "B", "B", "B", "B", "B", "B", "B", "B", "W", "W", "W", "W", "W", "W", "W", "W", "W", "W", "W", "W", "Si", "Si", "Si", "Si", "Si", "Si", "Si", "Si", "C", "C", "C", "C", "C", "C", "C", "C", "C", "Si", "Si", "Si", "Si", "Si", "Si", "Si", "Si", "Si", "C", "C", "C", "C", "C", "C", "C", "C", "C", "Si", "Si", "Si", "Si", "Si", "Si", "Si", "Si", "Si", "C", "C", "C", "C", "C", "C", "C", "C", "C", "Si", "Si", "Si", "Si", "Si", "Si", "Si", "Si", "Si", "C", "C", "C", "C", "C", "C", "C", "C", "C", "Si", "Si", "Si", "Si", "Si", "Si", "Si", "Si", "Si", "C", "C", "C", "C", "C", "C", "C", "C", "C", "Si", "Si", "Si", "Si", "Si", "Si", "Si", "Si", "Si", "C", "C", "C", "C", "C", "C", "C", "C", "C", "Si", "Si", "Si", "Si", "Si", "Si", "Si", "Si", "Si", "C", "C", "C", "C", "C", "C", "C", "C", "C", "Si", "Si", "Si", "Si", "Si", "Si", "Si", "Si", "Si", "C", "C", "C", "C", "C", "C", "C", "C", "C", "Si", "Si", "Si", "Si", "Si", "Si", "Si", "Si", "Si", "B", "B", "B", "B", "B", "B", "B", "B", "B", "W", "W", "W", "W", "W", "W", "W", "W", "W", "W", "W", "W", "W", "W", "W", "W", "B", "B", "B", "B", "B", "B", "B", "B", "W", "W", "W", "W", "W", "W", "W", "W", "W", "W", "W", "W", "W", "W", "W", "W", "B", "B", "B", "B", "B", "B", "B", "B", "W", "W", "W", "W", "W", "W", "W", "W", "W", "W", "W", "W"], "cartesian_positions_angstrom": [[1.27, 0.583, -14.097], [3.586, 4.624, -14.084], [-1.048, 4.578, -14.051], [5.876, 0.616, -14.016], [2.545, 2.539, -13.478], [4.448, 2.553, -13.471], [-0.021, 2.538, -13.432], [7.22, 2.535, -13.412], [2.254, 6.536, -13.411], [0.326, 6.554, -13.398], [-2.356, 6.582, -13.386], [4.949, 6.598, -13.383], [1.254, 4.482, -12.717], [8.244, 0.466, -12.712], [3.516, 0.455, -12.672], [5.904, 4.646, -12.624], [5.742, 2.011, -11.661], [1.298, 1.748, -11.599], [3.69, 5.935, -11.581], [-1.001, 5.874, -11.584], [3.462, 3.267, -11.501], [-1.032, 3.062, -11.389], [1.376, 7.247, -11.348], [-3.189, 7.139, -10.262], [1.589, 4.722, -10.107], [4.868, 4.519, -9.764], [3.094, 1.476, -9.753], [-1.998, 4.655, -9.673], [-0.468, 7.356, -9.649], [6.747, 1.378, -9.639], [-0.072, 1.422, -9.589], [3.349, 7.309, -9.574], [1.514, 4.483, -8.097], [-3.094, 7.106, -7.958], [4.612, 4.422, -7.873], [3.078, 1.78, -7.869], [6.222, 1.722, -7.844], [-1.577, 4.46, -7.848], [-0.051, 7.119, -7.831], [0.025, 1.769, -7.77], [3.098, 7.085, -7.755], [3.047, 3.568, -7.343], [-0.003, 3.58, -7.331], [1.512, 6.221, -7.299], [6.148, 3.52, -7.24], [4.652, 6.2, -7.23], [1.561, 0.855, -7.232], [4.626, 0.901, -7.232], [-1.59, 6.235, -7.231], [7.728, 0.867, -7.114], [1.527, 6.208, -5.382], [4.621, 0.897, -5.344], [3.056, 3.563, -5.406], [4.628, 6.207, -5.338], [7.699, 0.884, -5.275], [6.148, 3.537, -5.35], [-1.552, 6.22, -5.34], [1.548, 0.877, -5.339], [0.005, 3.568, -5.399], [3.076, 7.084, -4.72], [6.152, 1.775, -4.704], [4.606, 4.432, -4.735], [-3.076, 7.101, -4.708], [0.017, 1.788, -4.723], [-1.538, 4.439, -4.735], [-0.005, 7.103, -4.731], [3.075, 1.785, -4.735], [1.531, 4.443, -4.74], [3.076, 7.103, -2.836], [6.152, 1.776, -2.836], [4.614, 4.44, -2.836], [-3.076, 7.103, -2.836], [0.0, 1.776, -2.836], [-1.538, 4.44, -2.836], [0.0, 7.103, -2.836], [3.076, 1.776, -2.836], [1.538, 4.44, -2.836], [0.0, 0.0, -2.205], [7.69, 2.664, -2.205], [6.152, 5.327, -2.205], [-1.538, 7.991, -2.205], [1.538, 2.664, -2.205], [0.0, 5.327, -2.205], [1.538, 7.991, -2.205], [4.614, 2.664, -2.205], [3.076, 5.327, -2.205], [0.0, 0.0, -0.312], [7.69, 2.664, -0.312], [6.152, 5.327, -0.312], [-1.538, 7.991, -0.312], [1.538, 2.664, -0.312], [0.0, 5.327, -0.312], [1.538, 7.991, -0.312], [4.614, 2.664, -0.312], [3.076, 5.327, -0.312], [3.076, 7.103, 0.312], [6.152, 1.776, 0.312], [4.614, 4.44, 0.312], [-3.076, 7.103, 0.312], [0.0, 1.776, 0.312], [-1.538, 4.44, 0.312], [0.0, 7.103, 0.312], [3.076, 1.776, 0.312], [1.538, 4.44, 0.312], [3.076, 7.103, 2.199], [6.152, 1.776, 2.199], [4.614, 4.44, 2.199], [-3.076, 7.103, 2.199], [0.0, 1.776, 2.199], [-1.538, 4.44, 2.199], [0.0, 7.103, 2.199], [3.076, 1.776, 2.199], [1.538, 4.44, 2.199], [1.538, 6.215, 2.83], [4.614, 0.888, 2.83], [3.076, 3.552, 2.83], [4.614, 6.215, 2.83], [7.69, 0.888, 2.83], [6.152, 3.552, 2.83], [-1.538, 6.215, 2.83], [1.538, 0.888, 2.83], [0.0, 3.552, 2.83], [1.542, 6.216, 4.724], [4.615, 0.892, 4.722], [3.077, 3.554, 4.72], [4.614, 6.215, 4.721], [7.693, 0.889, 4.728], [6.152, 3.553, 4.721], [-1.541, 6.216, 4.724], [1.536, 0.89, 4.726], [0.002, 3.55, 4.728], [3.082, 7.104, 5.356], [6.154, 1.78, 5.351], [4.614, 4.44, 5.348], [-3.082, 7.105, 5.354], [0.0, 1.776, 5.367], [-1.539, 4.437, 5.352], [0.0, 7.104, 5.34], [3.075, 1.78, 5.349], [1.541, 4.439, 5.353], [-0.0, 7.104, 7.215], [4.614, 4.438, 7.23], [-1.54, 4.435, 7.237], [3.075, 1.784, 7.233], [1.543, 4.439, 7.24], [-3.088, 7.106, 7.24], [3.086, 7.105, 7.244], [6.155, 1.783, 7.237], [0.001, 1.778, 7.265], [-1.54, 7.994, 7.845], [1.539, 7.991, 7.849], [-0.0, 5.329, 7.853], [6.147, 5.327, 7.87], [4.614, 2.668, 7.867], [3.084, 5.327, 7.881], [1.541, 2.668, 7.894], [-1.539, 2.665, 7.9], [4.612, 7.997, 7.917], [-1.539, 7.99, 9.709], [1.53, 7.984, 9.716], [-0.003, 5.328, 9.73], [6.142, 5.323, 9.756], [4.613, 2.653, 9.767], [3.091, 5.322, 9.779], [1.553, 2.673, 9.798], [7.677, 2.666, 9.812], [4.608, 7.998, 9.849], [-0.008, 7.098, 10.358], [3.084, 1.746, 10.402], [-1.526, 4.463, 10.407], [6.134, 1.742, 10.405], [1.519, 4.461, 10.411], [-3.059, 7.102, 10.425], [3.05, 7.105, 10.437], [4.626, 4.418, 10.442], [0.016, 1.794, 10.506], [-0.061, 7.054, 12.351], [-1.536, 4.821, 12.435], [1.438, 4.801, 12.441], [6.08, 1.32, 12.438], [3.057, 1.311, 12.437], [1.299, 1.095, 12.538], [5.927, 4.997, 12.551], [7.81, 1.085, 12.576], [3.173, 4.993, 12.588], [4.56, 3.147, 12.88], [-2.372, 7.042, 12.938], [-0.057, 2.964, 12.935], [2.254, 7.042, 12.941], [4.557, 0.419, 14.183], [-0.058, 5.681, 14.187], [4.556, 5.731, 14.232], [-0.053, 0.361, 14.252], [-2.35, 4.366, 14.444], [2.26, 1.726, 14.443], [6.846, 1.73, 14.455], [2.23, 4.362, 14.462], [2.24, 7.043, 15.626], [4.551, 3.07, 15.586], [-2.358, 7.044, 15.63], [-0.061, 3.031, 15.605], [3.528, 1.041, 16.302], [0.967, 5.061, 16.305], [8.135, 1.032, 16.31], [5.599, 5.066, 16.305], [0.982, 1.033, 16.313], [-1.095, 5.058, 16.304], [5.572, 1.04, 16.305], [3.514, 5.068, 16.308], [2.248, 3.049, 17.003], [-0.062, 7.045, 16.934], [6.856, 3.052, 16.998], [4.555, 7.043, 16.951], [-0.06, 1.707, 18.313], [-2.367, 5.698, 18.288], [4.551, 1.709, 18.306], [2.246, 5.696, 18.287], [2.249, 0.406, 18.276], [-0.059, 4.392, 18.296], [6.86, 0.406, 18.265], [4.555, 4.392, 18.298], [4.562, 7.06, 19.631], [6.858, 3.071, 19.647], [-0.066, 7.062, 19.625], [2.25, 3.07, 19.657], [5.78, 1.054, 20.274], [3.453, 5.054, 20.287], [1.189, 1.058, 20.287], [-1.168, 5.054, 20.281], [3.312, 1.058, 20.293], [1.046, 5.052, 20.286], [7.93, 1.055, 20.272], [5.663, 5.053, 20.286], [4.552, 3.032, 20.937], [2.245, 7.03, 20.897], [-0.06, 3.031, 20.926], [-2.365, 7.032, 20.936], [2.241, 1.718, 22.33], [-0.062, 5.704, 22.294], [6.857, 1.712, 22.292], [4.564, 5.696, 22.302], [4.552, 0.396, 22.237], [2.253, 4.399, 22.266], [-0.064, 0.39, 22.214], [-2.364, 4.394, 22.247]]}, "structure_relaxed_in_r2scan": {"lattice_angstrom": [[9.227, 0.0, 0.0], [-4.614, 7.991, 0.0], [-3.639, -1.493, 37.622]], "species": ["W", "W", "W", "W", "B", "B", "B", "B", "B", "B", "B", "B", "W", "W", "W", "W", "W", "W", "W", "W", "W", "W", "W", "W", "Si", "Si", "Si", "Si", "Si", "Si", "Si", "Si", "C", "C", "C", "C", "C", "C", "C", "C", "C", "Si", "Si", "Si", "Si", "Si", "Si", "Si", "Si", "Si", "C", "C", "C", "C", "C", "C", "C", "C", "C", "Si", "Si", "Si", "Si", "Si", "Si", "Si", "Si", "Si", "C", "C", "C", "C", "C", "C", "C", "C", "C", "Si", "Si", "Si", "Si", "Si", "Si", "Si", "Si", "Si", "C", "C", "C", "C", "C", "C", "C", "C", "C", "Si", "Si", "Si", "Si", "Si", "Si", "Si", "Si", "Si", "C", "C", "C", "C", "C", "C", "C", "C", "C", "Si", "Si", "Si", "Si", "Si", "Si", "Si", "Si", "Si", "C", "C", "C", "C", "C", "C", "C", "C", "C", "Si", "Si", "Si", "Si", "Si", "Si", "Si", "Si", "Si", "C", "C", "C", "C", "C", "C", "C", "C", "C", "Si", "Si", "Si", "Si", "Si", "Si", "Si", "Si", "Si", "C", "C", "C", "C", "C", "C", "C", "C", "C", "Si", "Si", "Si", "Si", "Si", "Si", "Si", "Si", "Si", "B", "B", "B", "B", "B", "B", "B", "B", "B", "W", "W", "W", "W", "W", "W", "W", "W", "W", "W", "W", "W", "W", "W", "W", "W", "B", "B", "B", "B", "B", "B", "B", "B", "W", "W", "W", "W", "W", "W", "W", "W", "W", "W", "W", "W", "W", "W", "W", "W", "B", "B", "B", "B", "B", "B", "B", "B", "W", "W", "W", "W", "W", "W", "W", "W", "W", "W", "W", "W"], "cartesian_positions_angstrom": [[1.285, 0.593, -14.098], [3.586, 4.624, -14.076], [-1.018, 4.582, -14.075], [5.898, 0.617, -14.035], [2.59, 2.532, -13.475], [4.477, 2.563, -13.483], [-0.037, 2.544, -13.41], [7.246, 2.557, -13.406], [2.266, 6.52, -13.402], [0.34, 6.536, -13.392], [-2.36, 6.596, -13.388], [4.956, 6.608, -13.394], [1.272, 4.482, -12.721], [8.256, 0.463, -12.719], [3.544, 0.46, -12.69], [5.906, 4.657, -12.666], [5.787, 1.982, -11.7], [1.31, 1.742, -11.603], [3.702, 5.942, -11.607], [-1.038, 5.898, -11.639], [3.518, 3.243, -11.495], [-1.032, 3.075, -11.374], [1.367, 7.261, -11.364], [-3.183, 7.166, -10.274], [1.617, 4.614, -10.087], [4.894, 4.545, -9.744], [3.11, 1.447, -9.737], [-2.003, 4.664, -9.67], [-0.46, 7.355, -9.656], [6.717, 1.393, -9.632], [-0.098, 1.44, -9.593], [3.328, 7.321, -9.593], [1.52, 4.472, -8.085], [-3.1, 7.117, -7.961], [4.612, 4.43, -7.871], [3.076, 1.778, -7.868], [6.21, 1.726, -7.848], [-1.575, 4.47, -7.85], [-0.054, 7.109, -7.838], [0.018, 1.77, -7.776], [3.091, 7.088, -7.771], [3.052, 3.564, -7.334], [-0.005, 3.581, -7.326], [1.511, 6.215, -7.301], [6.149, 3.531, -7.235], [4.64, 6.206, -7.23], [1.555, 0.868, -7.229], [4.618, 0.89, -7.229], [-1.59, 6.237, -7.223], [7.723, 0.867, -7.117], [1.527, 6.207, -5.38], [4.62, 0.895, -5.342], [3.056, 3.562, -5.397], [4.626, 6.21, -5.337], [7.697, 0.884, -5.278], [6.148, 3.537, -5.346], [-1.554, 6.221, -5.336], [1.547, 0.878, -5.337], [0.005, 3.567, -5.393], [3.074, 7.085, -4.719], [6.15, 1.774, -4.703], [4.605, 4.433, -4.733], [-3.078, 7.103, -4.707], [0.016, 1.788, -4.722], [-1.538, 4.44, -4.733], [-0.004, 7.101, -4.729], [3.074, 1.785, -4.732], [1.532, 4.443, -4.737], [3.076, 7.103, -2.836], [6.152, 1.776, -2.836], [4.614, 4.44, -2.836], [-3.076, 7.103, -2.836], [0.0, 1.776, -2.836], [-1.538, 4.44, -2.836], [0.0, 7.103, -2.836], [3.076, 1.776, -2.836], [1.538, 4.44, -2.836], [0.0, 0.0, -2.205], [7.69, 2.664, -2.205], [6.152, 5.327, -2.205], [-1.538, 7.991, -2.205], [1.538, 2.664, -2.205], [0.0, 5.327, -2.205], [1.538, 7.991, -2.205], [4.614, 2.664, -2.205], [3.076, 5.327, -2.205], [0.0, 0.0, -0.312], [7.69, 2.664, -0.312], [6.152, 5.327, -0.312], [-1.538, 7.991, -0.312], [1.538, 2.664, -0.312], [0.0, 5.327, -0.312], [1.538, 7.991, -0.312], [4.614, 2.664, -0.312], [3.076, 5.327, -0.312], [3.076, 7.103, 0.312], [6.152, 1.776, 0.312], [4.614, 4.44, 0.312], [-3.076, 7.103, 0.312], [0.0, 1.776, 0.312], [-1.538, 4.44, 0.312], [0.0, 7.103, 0.312], [3.076, 1.776, 0.312], [1.538, 4.44, 0.312], [3.076, 7.103, 2.199], [6.152, 1.776, 2.199], [4.614, 4.44, 2.199], [-3.076, 7.103, 2.199], [0.0, 1.776, 2.199], [-1.538, 4.44, 2.199], [0.0, 7.103, 2.199], [3.076, 1.776, 2.199], [1.538, 4.44, 2.199], [1.538, 6.215, 2.83], [4.614, 0.888, 2.83], [3.076, 3.552, 2.83], [4.614, 6.215, 2.83], [7.69, 0.888, 2.83], [6.152, 3.552, 2.83], [-1.538, 6.215, 2.83], [1.538, 0.888, 2.83], [0.0, 3.552, 2.83], [1.538, 6.215, 4.725], [4.611, 0.889, 4.722], [3.073, 3.552, 4.72], [4.611, 6.215, 4.722], [7.689, 0.889, 4.728], [6.149, 3.552, 4.721], [-1.544, 6.215, 4.725], [1.533, 0.889, 4.728], [-0.002, 3.55, 4.729], [3.078, 7.104, 5.355], [6.149, 1.778, 5.349], [4.61, 4.439, 5.345], [-3.085, 7.105, 5.355], [-0.003, 1.776, 5.367], [-1.543, 4.437, 5.352], [-0.004, 7.103, 5.342], [3.071, 1.778, 5.348], [1.538, 4.438, 5.352], [-0.006, 7.102, 7.22], [4.608, 4.438, 7.228], [-1.548, 4.435, 7.24], [3.069, 1.779, 7.233], [1.538, 4.438, 7.241], [-3.092, 7.106, 7.246], [3.08, 7.106, 7.246], [6.147, 1.779, 7.235], [-0.006, 1.778, 7.269], [-1.545, 7.991, 7.852], [1.531, 7.99, 7.852], [-0.007, 5.326, 7.853], [6.138, 5.326, 7.87], [4.607, 2.667, 7.859], [3.079, 5.326, 7.874], [1.538, 2.665, 7.892], [-1.549, 2.664, 7.894], [4.607, 7.997, 7.916], [-1.542, 7.992, 9.729], [1.521, 7.988, 9.728], [-0.008, 5.319, 9.73], [6.136, 5.321, 9.758], [4.605, 2.657, 9.76], [3.079, 5.321, 9.768], [1.543, 2.663, 9.8], [7.668, 2.66, 9.808], [4.603, 7.996, 9.85], [-0.011, 7.088, 10.348], [3.082, 1.76, 10.413], [-1.531, 4.449, 10.412], [6.123, 1.755, 10.412], [1.514, 4.447, 10.412], [-3.068, 7.097, 10.429], [3.046, 7.098, 10.432], [4.612, 4.42, 10.456], [-0.003, 1.791, 10.52], [-0.043, 7.007, 12.363], [-1.514, 4.816, 12.438], [1.436, 4.794, 12.442], [6.084, 1.328, 12.446], [3.069, 1.33, 12.45], [1.338, 1.115, 12.541], [5.967, 4.957, 12.531], [7.804, 1.108, 12.545], [3.171, 4.948, 12.545], [4.572, 3.135, 12.863], [-2.355, 7.043, 12.931], [-0.046, 2.971, 12.944], [2.267, 7.043, 12.922], [4.575, 0.425, 14.184], [-0.049, 5.679, 14.193], [4.562, 5.722, 14.144], [-0.035, 0.361, 14.19], [-2.319, 4.371, 14.441], [2.287, 1.727, 14.455], [6.852, 1.726, 14.447], [2.229, 4.365, 14.447], [2.257, 7.035, 15.619], [4.568, 3.091, 15.576], [-2.348, 7.037, 15.631], [-0.045, 3.012, 15.597], [3.572, 1.047, 16.282], [0.991, 5.047, 16.291], [8.172, 1.027, 16.275], [5.611, 5.07, 16.267], [0.969, 1.029, 16.277], [-1.087, 5.053, 16.288], [5.569, 1.052, 16.277], [3.529, 5.071, 16.263], [2.27, 3.04, 16.978], [-0.039, 7.04, 16.929], [6.873, 3.038, 16.967], [4.566, 7.037, 16.922], [-0.046, 1.687, 18.312], [-2.354, 5.695, 18.276], [4.569, 1.691, 18.31], [2.259, 5.689, 18.265], [2.263, 0.413, 18.223], [-0.048, 4.396, 18.267], [6.874, 0.412, 18.206], [4.571, 4.398, 18.262], [4.568, 7.093, 19.597], [6.872, 3.109, 19.628], [-0.054, 7.094, 19.599], [2.262, 3.106, 19.636], [5.864, 1.053, 20.253], [3.54, 5.056, 20.259], [1.267, 1.056, 20.258], [-1.074, 5.056, 20.259], [3.256, 1.06, 20.264], [0.979, 5.052, 20.26], [7.866, 1.056, 20.249], [5.597, 5.056, 20.257], [4.57, 3.008, 20.886], [2.265, 6.999, 20.862], [-0.046, 2.983, 20.883], [-2.352, 7.001, 20.88], [2.253, 1.714, 22.31], [-0.05, 5.696, 22.283], [6.864, 1.712, 22.286], [4.575, 5.696, 22.292], [4.554, 0.399, 22.19], [2.269, 4.399, 22.203], [-0.049, 0.396, 22.168], [-2.351, 4.406, 22.193]]}}], "notes_on_the_results": {"notes": ["the search could add or remove atoms at the chemical potentials given, as if from a reservoir, and the interface energy includes what that gained; had the two crystals been their only source, with pure elements left over, the same cells would give 3.28 J/m², or less if those elements reacted in turn"]}, "run_times": ["structure search with the learned potential PET-MAD, 6 runs (134 to 245 atoms): 687 to 1,767 s each on 16 vCPUs (AMD EPYC).", "r²SCAN relaxation in our DFT code, 3 runs (206 to 245 atoms): 207 to 718 s each on 16 vCPUs (AMD EPYC, Intel Xeon).", "r²SCAN single point in our DFT code (243 atoms): 1,077 s on 16 vCPUs (AMD EPYC).", "r²SCAN single point in our DFT code, 2 runs (206 to 245 atoms): 204 to 361 s each on 16 vCPUs (AMD EPYC)."]}